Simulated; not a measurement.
{"property": "core-level binding energies and their shifts (XPS)", "surface": "zinc-blende ZnS(110), with one H₂S for each top Zn, a third of them split into SH and H", "species": "What this step leaves on the surface.", "step": "First ligand exchange, on zinc-blende ZnS(110), with one H₂S for each top Zn, a third of them split into SH and H: InMe₃ binds at S–H and loses Me as CH₄", "equation": "S–H* + InMe₃ → S–InMe₂* + CH₄", "notation": "A star marks what is bound to the surface. Me is methyl.", "molecules": ["InMe₃, trimethylindium (TMIn)", "CH₄, methane"], "structure_from": "r²SCAN+rVV10 in our DFT code relaxed it, after a search with a learned potential. In that functional the step's energy is -2.67 eV, where a negative one is downhill. That doesn't show that the step occurs, and the product may have lower forms.", "series": ["Core levels after a step on several surfaces: InMe₃ binds at X–H and loses Me as CH₄, changing the surface", "Core levels after a step on zinc-blende ZnS(110), with one H₂S for each top Zn, a third of them split into SH and H: MMe₃ binds at S–H and loses Me as CH₄, changing the central atom M"], "slab": "The slab was cut from the bulk crystal, with 5 atomic layers and a bare, relaxed back. The lowest 2 are held. The top's arrangement is the lowest in DFT of several that annealing with the learned potential PET-MAD-S proposed. Here its cell has 30 Zn, 36 S, 17 H, In and 2 C in all, on 1.22 nm², which makes 0.82 of the added species per nm². Its whole H₂S molecules would probably leave at the temperatures of deposition. The clean face is metastable, as a rearranged form of a slab of 78 atoms lies about 0.1 eV lower in r²SCAN+rVV10.", "definition": "A binding energy is the energy that takes one electron out of that atom's core shell, with the other electrons relaxed and the nuclei held, as in the main line of an X-ray photoelectron spectrum (XPS). It counts from the clean face's vacuum level, with the substrate's own lines held where they are on the clean face, as spectra are aligned in practice. A measured spectrum counts from the sample's Fermi level, and so lies several eV lower, so it's the distances between the lines here, the substrate's included, that compare with one. A shift is this line less the other, so that a positive one is a higher binding energy. Its initial-state part is the change in the depth of the shell's Kohn–Sham level without a hole, and its final-state part is the rest, which is negative where the hole is better screened. Satellites, multiplets and vibrations are left out.", "method": "Plane-wave PAW DFT in VASP 6.6.1, in r²SCAN, HSE06 and PBEsol, all on that one structure, with a cutoff of 450 eV, real-space projectors, Gaussian smearing of 0.05 eV, a shifted 2×2 mesh, and the Coulomb kernel cut off across the vacuum. The PAW files are Zn, S_GW, H, In_d and C. Each energy is the difference of two self-consistent total energies, with and without the hole (ΔSCF). The hole is spherical and has no spin, and the rest of the core is frozen. The runs have no spin. The electron leaves the slab. Our own classical correction turns the thin slab, with a hole in every cell, into a thick solid with one hole. It treats the hole as a charge in a layered dielectric (after Komsa and Pasquarello, Phys. Rev. Lett. 110, 095505, 2013), whose permittivity is the slab's own answer to a field in r²SCAN. With a hole the bands' fillings are held, with few or no empty bands, so VASP's warnings of too few bands and of their order are expected. The energy is minimised until a step gains under 3 meV, or for at most 16 steps (twice, if those still gain over 30), in PBEsol from the ground state's orbitals, and then in each other functional from the last one's. That aims at the state which grows out of the ground state, though where the hole pulls an empty level down, electrons can drift into it. HSE06 took one point of that mesh, plus r²SCAN's change from there to the whole mesh. Charges are Bader's, from critic2, and count the hole's own. They're only a rough guide to a shift, since a hole makes its atom's basin swell, and the border between two atoms of one element moves easily. So a species' gain of Bader electrons overstates what the hole draws from the slab, most of all where its atom is bonded to the surface. A bond here is a distance within about 0.4 Å of the sum of two covalent radii.", "scale": "The calculation gives only differences, so each functional is made to match one measured line of each element, which no shift depends on: In 3d5/2 at 443.9 eV from the Fermi level in indium (as given by the X-Ray Data Booklet), with HSE06 made to match r²SCAN on InMe3 gas instead; C 1s at 290.84 eV in CH4 gas (as given by Wang and Chong, 2025); S 2p3/2 at 170.2 eV in H2S gas (as given by Jolly, 1980); Zn 2p3/2 at 1021.8 eV from the Fermi level in zinc (as given by the X-Ray Data Booklet), with HSE06 made to match r²SCAN on ZnMe2 gas instead. ", "known_errors": "Our lab check was on bare and ended faces of Si, Ge, diamond and SiC, small organic molecules on Si and Ge, and bare III–V faces. r²SCAN missed 31 measured shifts between two lines of one element in one sample by 0.12 eV on average, or 25% of their mean size (HSE06 by 0.12 eV and PBEsol by 0.14 eV), and by 0.6 at most, and had the right sign in 24 of the 25 of 0.2 eV or more. It missed 6 distances between lines of unlike elements by 0.17 eV on average, or 0.06% (HSE06 by 0.16 eV and PBEsol by 0.24 eV), and by 0.3 at most. In a change of those from one species or surface to another it missed by 0.23 eV, or 25% of the changes' mean size. That met our own marks. It had no case like this one, with such a species on this sort of substrate, so these values' errors may be larger. The scale of In and Zn is set in a metallic crystal, and carries over to other materials less well. On such scales r²SCAN's binding energies of gases were off from measurements by -0.1 to +0.1 eV for Sn, -1.2 to -0.3 eV for Ti, -1.1 to -0.3 eV for Cr, +0.3 to +0.4 eV for Fe and +0.2 to +0.9 eV for Co (at most 0.3%), and no other element was tested. A distance between such a line and another element's has that error too, and shifts between like compounds should be surer. On the molecules by which we chose the PAW files, r²SCAN's shifts differed on average from those of all-electron PySCF, whose whole core relaxes, by 0.04 eV for In (2%; 3 molecules; 0.08 eV in the final-state part alone), 0.05 eV for C (1%; 10 molecules; 0.03 eV in the final-state part alone), 0.29 eV for S (6%; 6 molecules; 0.05 eV in the final-state part alone) and 0.14 eV for Zn (6%; 3 molecules; 0.29 eV in the final-state part alone). In tests on a few insulators and semiconductors, a line moved by 0.03 eV on average and 0.16 at most with the holes twice as far apart, at the same coverage (21 holes, in PBEsol); by 0.03 eV on average and 0.10 at most with a thicker slab (9 holes, in PBEsol); by 0.01 eV on average and 0.08 at most with a finer k-mesh (15 holes, in PBEsol); by 0.03 eV on average and 0.13 at most with a cutoff of 600 eV and exact projectors (9 holes, in r²SCAN). Between our thin slabs of one compound, the distance of the substrate's own lines from each other varies by up to about 0.4 eV (0.7 in SrTiO₃). No shift of a surface species from a free molecule was checked against measurements, and such a one also has the error of the face's vacuum level. The lines are for this coverage, and include the field of the species in the other cells. In three PBEsol tests outside metals, a quarter of the coverage moved a line by 0.14 to 0.37 eV, or 14 to 27% of the species' change to the vacuum level. A line also depends on its structure: bonds 0.02 Å shorter moved one molecule's Hf 4f by 0.22 eV.", "substrate": {"about": "Its own lines are of a hole on one atom near the clean slab's middle, which is only 6 Å under its outermost atoms, moved by their initial-state shifts to the mean of that element's atoms there.", "binding_energy_eV": {"Zn 2p3/2": {"r²SCAN": 1026.57, "HSE06": 1026.63, "PBEsol": 1026.46}, "S 2p3/2": {"r²SCAN": 166.37, "HSE06": 166.36, "PBEsol": 166.47}}, "electronic_permittivity_in_the_slab's_middle_in_r²SCAN": 5.5, "change_of_the_vacuum_level_from_the_clean_face's_in_r²SCAN_eV": -0.16}, "lines": [{"line": "In 3d5/2", "atom": "In1", "which_is": "In in C2H6In, bonded to 2 C, and to 2 S of the surface", "atoms_like_it_with_itself": 1, "bond_lengths_ang": {"C": [2.15, 2.15], "surface S": [2.62, 2.62]}, "height_over_the_clean_face's_outermost_heavy_atom_ang": 1.6, "binding_energy_eV": {"r²SCAN": 449.43, "HSE06": 449.44, "PBEsol": 449.35}, "shifts": [{"from": "free InMe3's In bonded to 3 C", "eV": {"r²SCAN": -1.07, "HSE06": -1.06, "PBEsol": -1.15}, "initial-state_part_in_r²SCAN_eV": 0.47, "final-state_part_in_r²SCAN_eV": -1.54}], "in_r²SCAN": {"bader_charge_without_and_with_the_hole_e": [1.23, 1.55], "species'_gain_of_bader_electrons_with_the_hole": 0.35, "correction_for_the_hole's_images_already_included_eV": 2.92}}, {"line": "C 1s", "atom": "C2", "which_is": "C in C2H6In, bonded to 3 H and In", "atoms_like_it_with_itself": 2, "bond_lengths_ang": {"H": [1.09, 1.09, 1.09], "In": [2.15]}, "height_over_the_clean_face's_outermost_heavy_atom_ang": 2.5, "binding_energy_eV": {"r²SCAN": 288.51, "HSE06": 288.56, "PBEsol": 288.59}, "shifts": [{"from": "free InMe3's C bonded to 3 H and In", "eV": {"r²SCAN": -0.84, "HSE06": -0.83, "PBEsol": -0.88}, "initial-state_part_in_r²SCAN_eV": 0.34, "final-state_part_in_r²SCAN_eV": -1.18}], "in_r²SCAN": {"bader_charge_without_and_with_the_hole_e": [-0.38, -1.17], "species'_gain_of_bader_electrons_with_the_hole": 0.2, "range_of_the_like_atoms'_initial-state_shifts_from_this_one_eV": [0.0, 0.1], "correction_for_the_hole's_images_already_included_eV": 3.12}}, {"line": "S 2p3/2", "atom": "S3", "which_is": "surface S bonded to H and Zn, and to In of the species", "atoms_like_it_with_itself": 2, "bond_lengths_ang": {"H": [1.36], "Zn": [2.32], "species In": [2.62]}, "hydrogen_bonds": ["donated to S, 2.40 Å from the H"], "height_over_the_clean_face's_outermost_heavy_atom_ang": -0.1, "binding_energy_eV": {"r²SCAN": 167.06, "HSE06": 167.08, "PBEsol": 167.07}, "shifts": [{"from": "the substrate's own line", "eV": {"r²SCAN": 0.69, "HSE06": 0.72, "PBEsol": 0.6}, "initial-state_part_in_r²SCAN_eV": 0.15, "final-state_part_in_r²SCAN_eV": 0.54}], "in_r²SCAN": {"bader_charge_without_and_with_the_hole_e": [-0.52, -0.38], "correction_for_the_hole's_images_already_included_eV": 2.69}}], "agreement_of_the_functionals": {"shifts_whose_sign_they_agree_on": 3, "shifts_whose_sign_they_disagree_on": 0, "their_mean_span": "0.09 eV, or 10% of the shifts' mean size"}, "clean_face's_top_atoms'_binding_energies_in_r²SCAN_eV": ["S bonded to 2 H and Zn, 0.1 Å deep: 168.48", "S bonded to H and Zn, 0.0 Å deep: 166.49", "S bonded to H and 3 Zn, 2.2 Å deep: 167.68", "S bonded to 3 Zn, 1.9 Å deep: 166.10", "S bonded to 4 Zn, 3.8 Å deep: 166.49"], "structure": {"about": "In Å, with z along the outward normal. The atoms with lines are numbered, and the rest of the species and the slab's nearest atoms follow.", "cell_ang": [[11.391, 0.0, 0.0], [0.0, 10.739, 0.0], [0.0, 0.0, 23.0]], "atoms": ["In1 0.00 0.00 0.00", "C2 0.03 1.92 0.98", "S3 -1.97 0.45 -1.68", "C 0.01 -2.10 0.44", "H 0.88 -2.56 -0.04", "H -0.89 -2.58 0.06", "H 0.08 -2.28 1.51", "H 0.95 2.05 1.54", "H -0.04 2.69 0.21", "H -0.82 2.02 1.65", "H -1.25 1.47 -2.23", "Zn -1.97 -0.90 -3.56", "S 2.08 0.30 -1.57", "H 0.74 -4.83 -1.58", "H -3.67 2.40 -2.67", "H -0.07 -3.02 -2.66", "H -2.27 -3.94 -2.10", "H 2.52 -4.01 -2.10", "S -1.65 -5.01 -1.56", "H 1.65 1.47 -2.10", "S 2.07 -5.17 -1.55"]}, "run_times": ["the ground state of a slab in VASP, in PBEsol and then r²SCAN, with its answer to a field (86 atoms): 949 s on 16 vCPUs (Intel Xeon).", "the ground state of a slab in VASP, in PBEsol and then r²SCAN and then HSE06 (86 atoms): 1,295 s on 16 vCPUs (Intel Xeon).", "a core hole of a slab in VASP, in PBEsol and then r²SCAN, 3 runs (86 atoms): 341 to 401 s each on 16 vCPUs (AMD EPYC, Intel Xeon).", "a core hole of a slab in VASP, in PBEsol and then r²SCAN and then HSE06, 3 runs (86 atoms): 821 to 1,470 s each on 16 vCPUs (AMD EPYC, Intel Xeon)."]}